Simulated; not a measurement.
{"formula": "La2Rh7", "space_group": "R-3m", "property": "relaxed structure and formation energy", "method": {"name": "r²SCAN", "program": "dft", "known_error": "On alloys and other crystals with few anions or none in our tests, it missed measured formation enthalpies by 0.05 eV per atom and volumes by 1.5% on average. Its competing phases and elements may have used one too. Put on one zero, their energies agreed within 0.13 meV per atom in nine of ten, but about one magnetic run in fifty ended in another state."}, "notes": ["A learned potential took the relaxation's first steps, and DFT finished it. No distortion of lower symmetry was looked for, except any that an order of spins or orbitals brings, so the crystal may be unstable against one.", "The hull is built from a list of measured and predicted phases of these elements, in the same method. Most of those were relaxed by a learned potential and then loosely by DFT, which in a few left the potential's cell as it was.", "In our tests the cohesive energies of 22 transition metals missed by 0.4 eV per atom on average, and a compound carries its elements' errors in proportion.", "The states at the Fermi level are averaged over about 0.1 eV.", "A label such as La1 counts that element's sites, in the structure's order.", "The formation energy is relative to double hcp La and fcc Rh."], "values": {"formation_energy_eV_per_atom": -0.482, "energy_above_hull_meV_per_atom": 10, "cohesive_energy_eV_per_atom": 5.59, "band_gap_eV": 0.0, "states_at_fermi_level_per_eV_per_atom": 0.92, "unenhanced_sommerfeld_coefficient_mJ_per_K2_per_mol_of_atoms": 2.16, "density_g_per_cm3": 10.34, "volume_Å3_per_atom": 17.81, "magnetic_order": "none", "dimensions_of_bonding": 3, "is_polar": false, "nearest_neighbours_Å": {"Rh–Rh": 2.62, "La–Rh": 3.04}, "neighbours": {"La1": "12 Rh (6 at 3.04, 3 at 3.16 and 3 at 3.43 Å) and 4 La (3 at 3.45 and 1 at 3.81 Å)", "La2": "18 Rh (6 at 3.07, 6 at 3.31 and 6 at 3.52 Å) and 2 La at 3.81 and 3.98 Å", "Rh1": "6 Rh at 2.74 Å and 6 La at 3.16 Å [icosahedron]", "Rh2 and Rh3": "9 Rh (6 at 2.62 to 2.67 and 3 at 3.06 Å) and 3 La at 3.07 Å", "Rh4": "8 Rh (4 at 2.65, 2 at 2.66 and 2 at 2.67 Å) and 4 La at 3.31 Å [icosahedron]", "Rh5": "7 Rh (2 at 2.62, 4 at 2.65 and 1 at 2.74 Å) and 5 La (2 at 3.04, 1 at 3.43 and 2 at 3.52 Å) [icosahedron]"}, "lowest_mixture_of_other_formulas": [{"formula": "LaRh3", "space_group": "P6_3/mmc", "share_of_atoms": 0.889, "formation_energy_eV_per_atom": -0.553, "structure_is_from": "the Materials Project"}, {"formula": "Rh", "share_of_atoms": 0.111}], "energy_above_that_mixture_meV_per_atom": 10}, "measured": ["Measured on La2Rh7 (P63/mmc): volume 17.63 Å³/atom (diffraction)."], "structure": {"cell": {"a": 5.301, "c": 39.525}, "sites": [["La", "6c", 0, 0, 0.3534], ["La", "6c", 0, 0, 0.4497], ["Rh", "3a", 0, 0, 0], ["Rh", "6c", 0, 0, 0.1116], ["Rh", "6c", 0, 0, 0.2219], ["Rh", "9d", 0.5, 0, 0.5], ["Rh", "18h", 0.1668, 0.8332, 0.7243]], "relaxed_in": "r²SCAN", "before_relaxation": {"source": "a calculated one from the Materials Project", "space_group": "R-3m", "cell": {"a": 5.338, "c": 39.951}, "sites": [["La", "6c", 0, 0, 0.3533], ["La", "6c", 0, 0, 0.4497], ["Rh", "3a", 0, 0, 0], ["Rh", "6c", 0, 0, 0.1115], ["Rh", "6c", 0, 0, 0.2223], ["Rh", "9d", 0.5, 0, 0.5], ["Rh", "18h", 0.1666, 0.8334, 0.7237]]}}, "notes_on_the_results": {"notes": ["Another structure of this formula, a measured one (COD 1539388) in space group P6_3/mmc, is level with the crystal, and has nearly the same volume.", "The relaxed crystal is itself among the listed phases, one from the Materials Project, and the Materials Project or the COD lists a sample in its space group.", "No lower state came from starting with parallel or opposed spins."]}, "run_times": {"relaxation_and_ground_state": ["r²SCAN single point, 3 runs (18 atoms): from 14 s (121 k-points, light settings) to 23 s (49 k-points, spin-polarised) on 4 vCPUs (AMD EPYC), summing to 53 s.", "r²SCAN single point, 18 runs: from 8 s to 51 s (both of those: 18 atoms, 121 k-points, spin-polarised, light settings) on 16 vCPUs (AMD EPYC), summing to 4.7 min.", "r²SCAN relaxation (18 atoms, 121 k-points, 5 steps): 8 s on 16 vCPUs (AMD EPYC).", "r²SCAN single point with band energies (18 atoms, 169 k-points, bands at 88 k-points): 18 s on 16 vCPUs (AMD EPYC).", "Together these used 86 vCPU-minutes."]}}